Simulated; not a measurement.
{"formula": "MnCoGe", "space_group": "Pnma", "property": "thermal expansion", "method": {"name": "the quasi-harmonic approximation to first order (Grüneisen's relation), by finite displacements in r²SCAN", "program": "The DFT code for the forces and stresses, with our own scripts for the phonons and their sums", "known_error": "In our test of r²SCAN on 24 metals, mostly elements, the mean coefficient near 300 K was typically 10% from the measured one, and nine in ten were within 27%, while along an axis r²SCAN and PBEsol differed by up to 7 × 10⁻⁶/K in seven metals, and by 17 in a layered one."}, "notes": ["The phonons are frozen waves at 2 special wavevectors, in supercells of up to 24 atoms, with the crystal pulled and pushed by up to 0.8%.", "The modes and the stiffness are kept as at 0 K, so above 300 K a real crystal's coefficient usually rises further than these do.", "The full quasi-harmonic approximation, which lets the crystal soften as it swells, is no surer than the first order. Here the full approximation takes each frequency as a straight line in the strain. In our test on seven cubic crystals, a fifth to a third of its rise over the first-order value came from that simplification.", "In our test, a finer set of wavevectors typically moved the Grüneisen parameter of a group of modes by under 0.1, but by up to 0.4, and its mean frequency by up to 6%.", "The listed modes are at the volume of 0 K, and their Grüneisen parameters are for pressure from all sides. A single mode's is less sure than a group's, above all at a low frequency.", "In a metal the axes are much less sure than their mean.", "Left out are defects, melting and other changes of phase, and any anharmonicity beyond the modes' shift with strain.", "The spins are held in their order of 0 K at every temperature, so the change of volume as that order is lost, as in Invar, is left out too, as is their heat capacity.", "Heat's excitation of an ion's low-lying d or f levels isn't calculated, so where such levels are unequally filled the axes can be far off.", "In our test of r²SCAN on magnetic metals, the mean coefficient was 1% too high for Fe, 18% too high for Co, 19% too low for Ni (against values from memory), and 2.4 times the measured one for Cr, which is near its Néel point.", "A mean coefficient is over the directions, and at one temperature unless a range is named. The bulk moduli are Reuss's bound. Those at 0 and 300 K are the static lattice's at those temperatures' volumes, so they have only the softening that comes from swelling. The modes are grouped by frequency, and their Grüneisen parameters are weighted by heat capacity. Those, the thermal pressures and any compliances are at the volume of 0 K with zero-point motion, and the mean coefficient is the thermal pressure over three times the modulus there.", "Wavevectors q are in the reciprocal axes of the conventional cell.", "The remaining notes are on the crystal's structure and ground state.", "A real form can lie above another if it is made at high pressure or temperature. DFT can also misrank two forms, as r²SCAN puts rutile above anatase, and hcp Co above bcc.", "r²SCAN puts the magnetic metals Cr, Fe and Co too low in energy beside many of their compounds, so one that has been made can seem unstable, most of all where that element is among its competing phases.", "r²SCAN can give a metal moments that are too large, or that the real one lacks, and can choose the wrong order.", "r²SCAN's large moments on Mn made several metals' volumes over 5% too large in our tests."], "caution": "Some of these results are doubtful; see the notes after them.", "structure": {"cell": {"a": 5.903, "b": 3.828, "c": 6.89}, "sites": [["Mn", "4c", 0.0147, 0.25, 0.194], ["Co", "4c", 0.161, 0.25, 0.558], ["Ge", "4c", 0.2707, 0.25, 0.882]], "relaxed_in": "r²SCAN", "starting_structure": "a calculated one from the Materials Project"}, "values": {"mean_linear_expansion_at_300_K_1e-6_per_K": 12.4, "expansion_by_axis_at_300_K_1e-6_per_K": {"a": 16.0, "b": 13.4, "c": 8.0}, "thermal_pressure_by_axis_at_300_K_MPa_per_K": {"a": 4.6, "b": 5.5, "c": 5.9}, "compliances_at_0_K_per_TPa": {"S11": 8.37, "S22": 7.56, "S33": 7.11, "S12": -1.19, "S13": -2.76, "S23": -3.84}, "mean_linear_expansion_by_temperature_1e-6_per_K": {"100 K": 7.3, "200 K": 11.2, "300 K": 12.4, "400 K": 13.0, "500 K": 13.3, "700 K": 13.7, "1000 K": 14.1, "1300 K": null}, "mean_linear_expansion_from_300_to_1000_K_1e-6_per_K": 13.5, "fully_quasi_harmonic_expansion_at_300_K_1e-6_per_K": 13.4, "electrons_part_of_expansion_1e-6_per_K": 0.3, "mean_gruneisen_parameter_at_300_K": 1.7, "mean_frequency_by_third_of_the_modes_cm-1": {"lowest": 115, "middle": 194, "highest": 282}, "gruneisen_parameter_by_third_of_the_modes": {"lowest": 1.6, "middle": 1.9, "highest": 1.6}, "part_of_mean_expansion_by_third_of_the_modes_1e-6_per_K": {"lowest": 4.0, "middle": 4.6, "highest": 3.6}, "thermal_pressure_at_300_K_MPa_per_K": 5.0, "zero_point_swelling_percent_of_volume": 0.55, "volume_at_300_K_Å3_per_atom": 13.14, "density_at_300_K_g_per_cm3": 7.85, "static_bulk_modulus_GPa": 138, "bulk_modulus_at_0_K_GPa": 134, "bulk_modulus_at_300_K_GPa": 129, "heat_capacity_at_constant_pressure_at_300_K_J_per_K_mol_atoms": 23.6, "specific_heat_at_300_K_J_per_g_K": 0.379, "electrons_part_of_heat_capacity_J_per_K_mol_atoms": 0.2, "calculated_wavevectors": [{"at": "q = (1/2, 0, 1/2)", "percent_of_zone": 50.0, "modes_as_cm-1_and_gruneisen_parameter": [[76, 1.9], [76, 1.9], [84, 2.3], [84, 2.3], [95, 1.6], [95, 1.6], [116, 1.2], [116, 1.2], [129, 1.9], [129, 1.9], [171, 1.77], [171, 1.77], [176, 2.36], [176, 2.36], [178, 1.49], [178, 1.49], [191, 1.91], [191, 1.91], [194, 2.06], [194, 2.06], [201, 2.1], [201, 2.1], [203, 2.04], [203, 2.04], [245, 1.8], [245, 1.8], [258, 1.45], [258, 1.45], [294, 1.62], [294, 1.62], [296, 1.61], [296, 1.61], [299, 1.39], [299, 1.39], [306, 1.42], [306, 1.42]]}, {"at": "q = (1/2, 1/2, 1/2)", "percent_of_zone": 50.0, "modes_as_cm-1_and_gruneisen_parameter": [[92, 0.8], [92, 0.8], [92, 0.8], [92, 0.8], [119, 1.0], [119, 1.0], [119, 1.0], [119, 1.0], [146, 1.8], [146, 1.8], [146, 1.8], [146, 1.8], [162, 2.3], [162, 2.3], [162, 2.3], [162, 2.3], [191, 1.9], [191, 1.9], [191, 1.9], [191, 1.9], [235, 1.38], [235, 1.38], [235, 1.38], [235, 1.38], [249, 1.71], [249, 1.71], [249, 1.71], [249, 1.71], [289, 1.5], [289, 1.5], [289, 1.5], [289, 1.5], [304, 1.59], [304, 1.59], [304, 1.59], [304, 1.59]]}]}, "ground_state": {"method": "r²SCAN", "program": "dft", "energy_above_hull_meV_per_atom": 21, "magnetic_order": "ferromagnetic"}, "notes_on_the_results": {"notes": ["The wavevectors were chosen by the learned potential PET-OMat, which gives 11.7 × 10⁻⁶/K for the mean coefficient at 300 K, on a structure that the potential relaxed and DFT didn't. In our tests such a set typically missed a denser one's mean coefficient by 1%, and one time in ten by 4%, and an axis by three times as much.", "By 1300 K its length along an axis has changed by over 1.7%, beyond which this first-order theory isn't trusted. At face value, and if the crystal stays solid, its mean coefficient is 14.4 × 10⁻⁶/K at 1300 K, which isn't counted as a result.", "No mode at these wavevectors has a negative Grüneisen parameter.", "In DFT the crystal has no imaginary mode at the wavevectors that were calculated for these numbers, near the volume that zero-point motion gives it. The electrons are smeared by 0.25 eV, which can hide an instability that comes from states near the Fermi level. The crystal is stable throughout the zone in the learned potential PET-OMat, on a structure that the potential relaxed and DFT didn't.", "A separate calculation of its harmonic spectrum, by frozen waves, found no imaginary mode at its own wavevectors.", "The remaining notes are on the crystal's structure and ground state.", "The crystal lies 21 meV per atom above another structure of this formula, one built by analogy with a form of MnRhGe, in space group Ima2."]}, "run_times": {"this_property": ["The learned potential PET-OMat, relaxation, and quasi-harmonic phonons in supercells (12-atom unit cell): 83 s on 4 vCPUs (AMD EPYC).", "r²SCAN single point, 94 runs (spin-polarised): from 17 s (12 atoms, 400 k-points) to 3.5 min (24 atoms, 120 k-points) on 16 vCPUs, summing to 2.5 h.", "Together these used 40 vCPU-hours."]}}